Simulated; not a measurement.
{"formula": "Sr2CaP2", "space_group": "Cmc2_1", "property": "relaxed structure and formation energy", "method": {"name": "r²SCAN+rVV10", "program": "dft", "known_error": "On compounds with a large volume per atom in our tests, it missed measured formation enthalpies by 0.06 eV per atom and volumes by 1.7% on average. Its competing phases and elements may have used any of our builds. Put on one zero, their energies agreed within 0.13 meV per atom in nine of ten, but about one magnetic run in fifty ended in another state."}, "notes": ["A learned potential took the relaxation's first steps, and DFT finished it. No distortion of lower symmetry was looked for, except any that an order of spins or orbitals brings, so the crystal may be unstable against one.", "The hull is built from a list of measured and predicted phases of these elements, in the same method. Most of those were relaxed by a learned potential and then loosely by DFT, which in a few left the potential's cell as it was.", "A label such as Sr1 counts that element's sites, in the structure's order.", "The formation energy is relative to fcc Sr (ferromagnetic in r²SCAN+rVV10, unlike the real metal; the moments lower that metal by about 8 meV per Sr atom), fcc Ca and black P (measured enthalpies usually start from red P or else from white P, which lies higher).", "The gap in r²SCAN+rVV10 is typically 20 to 30% too narrow, by our tests."], "structure": {"cell": {"a": 4.49, "b": 17.116, "c": 7.728}, "sites": [["Sr", "4a", 0, 0.0436, 0], ["Sr", "4a", 0, 0.2034, 0.3419], ["Ca", "4a", 0, 0.4033, 0.1477], ["P", "4a", 0, 0.1792, 0.7453], ["P", "4a", 0, 0.4407, 0.7902]], "relaxed_in": "r²SCAN+rVV10", "before_relaxation": {"source": "a calculated one, made by putting other elements into a structure from the Materials Project or the Crystallography Open Database and relaxing it with the learned potential PET-OMat", "space_group": "Cmc2_1", "cell": {"a": 4.528, "b": 17.251, "c": 7.759}, "sites": [["Sr", "4a", 0, 0.0432, 0], ["Sr", "4a", 0, 0.2033, 0.3445], ["Ca", "4a", 0, 0.4023, 0.1491], ["P", "4a", 0, 0.1798, 0.7486], ["P", "4a", 0, 0.4418, 0.7918]]}}, "values": {"formation_energy_eV_per_atom": -1.288, "energy_above_hull_meV_per_atom": 23, "cohesive_energy_eV_per_atom": 3.93, "band_gap_eV": 1.7, "gap_is_direct": true, "least_direct_gap_eV": 1.7, "density_g_per_cm3": 3.1, "volume_Å3_per_atom": 29.7, "magnetic_order": "none", "dimensions_of_bonding": 3, "is_polar": true, "nearest_neighbours_Å": {"Ca–P": 2.76, "Sr–P": 3.04}, "neighbours": {"Sr1": "5 P (1 at 3.04, 2 at 3.18 and 2 at 3.28 Å) [SrP₅ square pyramid]", "Sr2": "5 P (2 at 3.10, 1 at 3.14 and 2 at 3.36 Å) [SrP₅ square pyramid]", "Ca": "4 P (2 at 2.76, 1 at 2.84 and 1 at 2.89 Å) [CaP₄ tetrahedron, angles 99 to 112°]", "P1": "2 Ca at 2.76 Å (109° apart) and 4 Sr (1 at 3.04, 2 at 3.10 and 1 at 3.14 Å)", "P2": "2 Ca at 2.84 and 2.89 Å (125° apart) and 6 Sr (2 at 3.18, 2 at 3.28 and 2 at 3.36 Å)"}, "shortest_distances_of_other_pairs_Å": {"Sr–Ca": 3.48, "Sr–Sr": 3.8}, "lowest_mixture_of_other_formulas": [{"formula": "Sr3P2", "space_group": "I-42d", "share_of_atoms": 0.5, "formation_energy_eV_per_atom": -1.271, "structure_is_from": "the Materials Project"}, {"formula": "SrCa2P2", "space_group": "P-3m1", "share_of_atoms": 0.5, "formation_energy_eV_per_atom": -1.351, "structure_is_from": "Alexandria"}], "energy_above_that_mixture_meV_per_atom": 23}, "notes_on_the_results": {"notes": ["Through its 5 P, Sr1 shares edges with 6 Sr and 4 Ca, and corners with 11 Sr (Sr–P–Sr 110 to 142°) and 2 Ca. Through its 5 P, Sr2 shares edges with 4 Sr and 3 Ca, and corners with 11 Sr (Sr–P–Sr 99 to 142°) and 4 Ca. Through its 4 P, Ca shares edges with 7 Sr, and corners with 6 Sr and 4 Ca (Ca–P–Ca 109 to 125°).", "Another structure of this formula, one from Alexandria in space group Ibam, lies 25 meV per atom above the crystal.", "No moments survive from a start with parallel spins.", "The band gap is direct, at the zone-boundary point k = (0, 1, 0). Here k is in the reciprocal axes of the conventional cell."]}, "run_times": {"relaxation_and_ground_state": ["The learned potential PET-MAD, first guess at the structure, which DFT may not use (10 atoms): 11 s on 4 vCPUs (AMD EPYC).", "r²SCAN+rVV10 single point, 2 runs (10 atoms): 18 s (45 k-points, spin-polarised) and 24 s (160 k-points) on 4 vCPUs (AMD EPYC).", "r²SCAN+rVV10 relaxation (10 atoms, 45 k-points, 4 steps): 18 s on 4 vCPUs (AMD EPYC).", "r²SCAN+rVV10 single point with band energies (10 atoms, 45 k-points, bands at 62 k-points): 11 s on 16 vCPUs (AMD EPYC).", "r²SCAN+rVV10 single point with band energies, 2 runs (10 atoms, 45 k-points): 13 s (bands at 22 k-points) and 15 s (bands at 14 k-points) on 4 vCPUs (AMD EPYC).", "Together these used 9.5 vCPU-minutes."]}}